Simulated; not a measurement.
{"series": "A film of wurtzite Al₀.₆₇Sc₀.₃₃N (0001), 8 cation planes thick, between Pt(111) electrodes", "what_changes": "the film's strain in its plane", "about": "These values are gathered from the members' own records, and the series may have further members that aren't given here. A pair of members is compared in the methods that have both. The methods disagree on it if two put it in opposite orders, each by more than any stated margin, and it's otherwise too close to tell if one is within that margin. Signs are counted likewise. A percentage is null where the mean size is within the margin. Agreement between methods doesn't show that they're right.", "quantities": [{"quantity": "the electron barrier at the top electrode, with the polarisation pointing towards it, with HSE06's band edges, in eV", "methods_and_checks": ["Each is a shorted, periodic stack at 0 K, relaxed in r²SCAN+rVV10 in VASP from one domain, with interfaces that the learned potential PET-MAD proposed. The other methods are single points on that structure. The electrodes are strained onto the film, by amounts and in cells that can differ between members. An alloy is one ordered arrangement. A stack with an electrode of pure Fe, Co or Ni has collinear spin, and any other has no spin, even if it's magnetic. A barrier is the distance from the Fermi level to the film's band edge, extrapolated to its outermost cations along the straight line of the electrostatic potential at its middle's atoms, whose slope is the field. In a polar (001) fluorite that line is fitted with a tail from each face, which falls to 31% a plane, so its field is the one that the middle would have without the faces' distortions. The values with HSE06's edges are r²SCAN+rVV10's, moved by HSE06's shift of the edge in the film's bulk, so for one bulk their changes are r²SCAN+rVV10's own. These ideal interfaces miss our marks against measured ones, which are rough, oxidised and full of defects. Our 52 barriers with HSE06's edges are a mean of 0.6 eV (28%) off, counting three that we couldn't calculate as wholly wrong, and their changes between electrodes 0.47 eV (94%), with 71% of signs right. In GaN the Fermi level always came out too near the valence band, by up to 1.2 eV. In our own tests, HSE06 in the whole stack differed from its edges alone by a mean of 0.15 eV, and by up to 0.7 (25%). An electrode twice as thick moved two stacks' barriers by up to 0.07 eV (3%), and Quantum ESPRESSO matched VASP's PBEsol barriers to a mean of 0.01 eV (under 1%). Faces of nearly the same energy can have very different barriers, and the search can miss a lower one. Between HfO₂, Hf₀.₅Zr₀.₅O₂ and ZrO₂ on one electrode, beyond the usual shift between those films, 30% of the barriers differed by over 0.25 eV (14% of their mean), and the worst by 2.5 eV, which can reverse the change on switching. So such a difference may come from the face that was found, and not from the film or electrode."], "members": [{"member": "at −2% strain", "HSE06's edges on r²SCAN+rVV10's line-up": 2.82}, {"member": "at −1% strain", "HSE06's edges on r²SCAN+rVV10's line-up": 2.69}, {"member": "at the polar bulk's lattice", "HSE06's edges on r²SCAN+rVV10's line-up": 2.56}, {"member": "at +1% strain", "HSE06's edges on r²SCAN+rVV10's line-up": 2.27}, {"member": "at +2% strain", "HSE06's edges on r²SCAN+rVV10's line-up": 2.03}]}, {"quantity": "the electron barrier at the top electrode, with the polarisation pointing towards it, in eV", "methods_and_checks": ["Each is a shorted, periodic stack at 0 K, relaxed in r²SCAN+rVV10 in VASP from one domain, with interfaces that the learned potential PET-MAD proposed. The other methods are single points on that structure. The electrodes are strained onto the film, by amounts and in cells that can differ between members. An alloy is one ordered arrangement. A stack with an electrode of pure Fe, Co or Ni has collinear spin, and any other has no spin, even if it's magnetic. A barrier is the distance from the Fermi level to the film's band edge, extrapolated to its outermost cations along the straight line of the electrostatic potential at its middle's atoms, whose slope is the field. In a polar (001) fluorite that line is fitted with a tail from each face, which falls to 31% a plane, so its field is the one that the middle would have without the faces' distortions. These ideal interfaces miss our marks against measured ones, which are rough, oxidised and full of defects. Our 52 barriers with HSE06's edges are a mean of 0.6 eV (28%) off, counting three that we couldn't calculate as wholly wrong, and their changes between electrodes 0.47 eV (94%), with 71% of signs right. In GaN the Fermi level always came out too near the valence band, by up to 1.2 eV. In our own tests, HSE06 in the whole stack differed from its edges alone by a mean of 0.15 eV, and by up to 0.7 (25%). An electrode twice as thick moved two stacks' barriers by up to 0.07 eV (3%), and Quantum ESPRESSO matched VASP's PBEsol barriers to a mean of 0.01 eV (under 1%). Faces of nearly the same energy can have very different barriers, and the search can miss a lower one. Between HfO₂, Hf₀.₅Zr₀.₅O₂ and ZrO₂ on one electrode, beyond the usual shift between those films, 30% of the barriers differed by over 0.25 eV (14% of their mean), and the worst by 2.5 eV, which can reverse the change on switching. So such a difference may come from the face that was found, and not from the film or electrode."], "members": [{"member": "at −2% strain", "r²SCAN+rVV10": 2.5, "PBEsol": 2.14, "LDA": 2.09, "RPBE": 2.25, "TASK": 3.02}, {"member": "at −1% strain", "r²SCAN+rVV10": 2.36, "PBEsol": 2.01, "LDA": 1.96, "RPBE": 2.11, "TASK": 2.87}, {"member": "at the polar bulk's lattice", "r²SCAN+rVV10": 2.22, "PBEsol": 1.88, "LDA": 1.83, "RPBE": 1.98, "TASK": 2.73}, {"member": "at +1% strain", "r²SCAN+rVV10": 1.94, "PBEsol": 1.63, "LDA": 1.57, "RPBE": 1.72, "TASK": 2.43}, {"member": "at +2% strain", "r²SCAN+rVV10": 1.7, "PBEsol": 1.4, "LDA": 1.35, "RPBE": 1.5, "TASK": 2.18}], "agreement": {"margin": 0.05, "all methods": {"on_each_member's_sign": {"agree": 5, "disagree": 0}, "on_each_pair's_order": {"agree": 10, "disagree": 0}}, "PBEsol against r²SCAN+rVV10": {"on_each_member's_sign": {"agree": 5, "disagree": 0}, "on_each_pair's_order": {"agree": 10, "disagree": 0}, "mean_difference": -0.332, "mean_absolute_difference_as_percent_of_the_mean_size": 15.5, "mean_absolute_difference_in_changes_between_members_as_percent_of_their_mean_size": 7.9}, "LDA against r²SCAN+rVV10": {"on_each_member's_sign": {"agree": 5, "disagree": 0}, "on_each_pair's_order": {"agree": 10, "disagree": 0}, "mean_difference": -0.384, "mean_absolute_difference_as_percent_of_the_mean_size": 17.9, "mean_absolute_difference_in_changes_between_members_as_percent_of_their_mean_size": 7.4}, "RPBE against r²SCAN+rVV10": {"on_each_member's_sign": {"agree": 5, "disagree": 0}, "on_each_pair's_order": {"agree": 10, "disagree": 0}, "mean_difference": -0.232, "mean_absolute_difference_as_percent_of_the_mean_size": 10.8, "mean_absolute_difference_in_changes_between_members_as_percent_of_their_mean_size": 6.4}, "TASK against r²SCAN+rVV10": {"on_each_member's_sign": {"agree": 5, "disagree": 0}, "on_each_pair's_order": {"agree": 10, "disagree": 0}, "mean_difference": 0.502, "mean_absolute_difference_as_percent_of_the_mean_size": 23.4, "mean_absolute_difference_in_changes_between_members_as_percent_of_their_mean_size": 5.0}}}, {"quantity": "the electron barrier at the top electrode, with the polarisation pointing away from it, with HSE06's band edges, in eV", "methods_and_checks": ["Each is a shorted, periodic stack at 0 K, relaxed in r²SCAN+rVV10 in VASP from one domain, with interfaces that the learned potential PET-MAD proposed. The other methods are single points on that structure. The electrodes are strained onto the film, by amounts and in cells that can differ between members. An alloy is one ordered arrangement. A stack with an electrode of pure Fe, Co or Ni has collinear spin, and any other has no spin, even if it's magnetic. A barrier is the distance from the Fermi level to the film's band edge, extrapolated to its outermost cations along the straight line of the electrostatic potential at its middle's atoms, whose slope is the field. In a polar (001) fluorite that line is fitted with a tail from each face, which falls to 31% a plane, so its field is the one that the middle would have without the faces' distortions. The values with HSE06's edges are r²SCAN+rVV10's, moved by HSE06's shift of the edge in the film's bulk, so for one bulk their changes are r²SCAN+rVV10's own. These ideal interfaces miss our marks against measured ones, which are rough, oxidised and full of defects. Our 52 barriers with HSE06's edges are a mean of 0.6 eV (28%) off, counting three that we couldn't calculate as wholly wrong, and their changes between electrodes 0.47 eV (94%), with 71% of signs right. In GaN the Fermi level always came out too near the valence band, by up to 1.2 eV. In our own tests, HSE06 in the whole stack differed from its edges alone by a mean of 0.15 eV, and by up to 0.7 (25%). An electrode twice as thick moved two stacks' barriers by up to 0.07 eV (3%), and Quantum ESPRESSO matched VASP's PBEsol barriers to a mean of 0.01 eV (under 1%). Faces of nearly the same energy can have very different barriers, and the search can miss a lower one. Between HfO₂, Hf₀.₅Zr₀.₅O₂ and ZrO₂ on one electrode, beyond the usual shift between those films, 30% of the barriers differed by over 0.25 eV (14% of their mean), and the worst by 2.5 eV, which can reverse the change on switching. So such a difference may come from the face that was found, and not from the film or electrode."], "members": [{"member": "at −2% strain", "HSE06's edges on r²SCAN+rVV10's line-up": 2.41}, {"member": "at −1% strain", "HSE06's edges on r²SCAN+rVV10's line-up": 2.33}, {"member": "at the polar bulk's lattice", "HSE06's edges on r²SCAN+rVV10's line-up": 2.21}, {"member": "at +1% strain", "HSE06's edges on r²SCAN+rVV10's line-up": 2.07}, {"member": "at +2% strain", "HSE06's edges on r²SCAN+rVV10's line-up": 1.93}]}, {"quantity": "the electron barrier at the top electrode, with the polarisation pointing away from it, in eV", "methods_and_checks": ["Each is a shorted, periodic stack at 0 K, relaxed in r²SCAN+rVV10 in VASP from one domain, with interfaces that the learned potential PET-MAD proposed. The other methods are single points on that structure. The electrodes are strained onto the film, by amounts and in cells that can differ between members. An alloy is one ordered arrangement. A stack with an electrode of pure Fe, Co or Ni has collinear spin, and any other has no spin, even if it's magnetic. A barrier is the distance from the Fermi level to the film's band edge, extrapolated to its outermost cations along the straight line of the electrostatic potential at its middle's atoms, whose slope is the field. In a polar (001) fluorite that line is fitted with a tail from each face, which falls to 31% a plane, so its field is the one that the middle would have without the faces' distortions. These ideal interfaces miss our marks against measured ones, which are rough, oxidised and full of defects. Our 52 barriers with HSE06's edges are a mean of 0.6 eV (28%) off, counting three that we couldn't calculate as wholly wrong, and their changes between electrodes 0.47 eV (94%), with 71% of signs right. In GaN the Fermi level always came out too near the valence band, by up to 1.2 eV. In our own tests, HSE06 in the whole stack differed from its edges alone by a mean of 0.15 eV, and by up to 0.7 (25%). An electrode twice as thick moved two stacks' barriers by up to 0.07 eV (3%), and Quantum ESPRESSO matched VASP's PBEsol barriers to a mean of 0.01 eV (under 1%). Faces of nearly the same energy can have very different barriers, and the search can miss a lower one. Between HfO₂, Hf₀.₅Zr₀.₅O₂ and ZrO₂ on one electrode, beyond the usual shift between those films, 30% of the barriers differed by over 0.25 eV (14% of their mean), and the worst by 2.5 eV, which can reverse the change on switching. So such a difference may come from the face that was found, and not from the film or electrode."], "members": [{"member": "at −2% strain", "r²SCAN+rVV10": 2.09, "PBEsol": 1.76, "LDA": 1.73, "RPBE": 1.87, "TASK": 2.6}, {"member": "at −1% strain", "r²SCAN+rVV10": 2.0, "PBEsol": 1.67, "LDA": 1.63, "RPBE": 1.78, "TASK": 2.5}, {"member": "at the polar bulk's lattice", "r²SCAN+rVV10": 1.87, "PBEsol": 1.55, "LDA": 1.52, "RPBE": 1.66, "TASK": 2.36}, {"member": "at +1% strain", "r²SCAN+rVV10": 1.74, "PBEsol": 1.44, "LDA": 1.4, "RPBE": 1.54, "TASK": 2.21}, {"member": "at +2% strain", "r²SCAN+rVV10": 1.6, "PBEsol": 1.3, "LDA": 1.27, "RPBE": 1.4, "TASK": 2.06}], "agreement": {"margin": 0.05, "all methods": {"on_each_member's_sign": {"agree": 5, "disagree": 0}, "on_each_pair's_order": {"agree": 10, "disagree": 0}}, "PBEsol against r²SCAN+rVV10": {"on_each_member's_sign": {"agree": 5, "disagree": 0}, "on_each_pair's_order": {"agree": 10, "disagree": 0}, "mean_difference": -0.316, "mean_absolute_difference_as_percent_of_the_mean_size": 17.0, "mean_absolute_difference_in_changes_between_members_as_percent_of_their_mean_size": 7.3}, "LDA against r²SCAN+rVV10": {"on_each_member's_sign": {"agree": 5, "disagree": 0}, "on_each_pair's_order": {"agree": 10, "disagree": 0}, "mean_difference": -0.35, "mean_absolute_difference_as_percent_of_the_mean_size": 18.8, "mean_absolute_difference_in_changes_between_members_as_percent_of_their_mean_size": 8.1}, "RPBE against r²SCAN+rVV10": {"on_each_member's_sign": {"agree": 5, "disagree": 0}, "on_each_pair's_order": {"agree": 10, "disagree": 0}, "mean_difference": -0.21, "mean_absolute_difference_as_percent_of_the_mean_size": 11.3, "mean_absolute_difference_in_changes_between_members_as_percent_of_their_mean_size": 4.8}, "TASK against r²SCAN+rVV10": {"on_each_member's_sign": {"agree": 5, "disagree": 0}, "on_each_pair's_order": {"agree": 10, "disagree": 0}, "mean_difference": 0.486, "mean_absolute_difference_as_percent_of_the_mean_size": 26.1, "mean_absolute_difference_in_changes_between_members_as_percent_of_their_mean_size": 10.5}}}, {"quantity": "the upward polarisation in the film's middle, as a share of the bulk's at the same strain, after relaxing from the upward state", "methods_and_checks": ["Each is a shorted, periodic stack at 0 K, relaxed in r²SCAN+rVV10 in VASP from one domain, with interfaces that the learned potential PET-MAD proposed. The other methods are single points on that structure. The electrodes are strained onto the film, by amounts and in cells that can differ between members. An alloy is one ordered arrangement. A stack with an electrode of pure Fe, Co or Ni has collinear spin, and any other has no spin, even if it's magnetic. The barriers' changes on switching also miss our mark. Eight are a mean of 0.7 eV (130%) from measured ones, which is worse than guessing no change. SrRuO₃'s screening length on BaTiO₃ is 2.1 and 3.4 times two measured ones. An electrode twice as thick moved two stacks' changes by 0.05 eV (14 and 10%). Faces of nearly the same energy can have very different barriers, and the search can miss a lower one. Between HfO₂, Hf₀.₅Zr₀.₅O₂ and ZrO₂ on one electrode, beyond the usual shift between those films, 30% of the barriers differed by over 0.25 eV (14% of their mean), and the worst by 2.5 eV, which can reverse the change on switching. So such a difference may come from the face that was found, and not from the film or electrode."], "members": [{"member": "at −2% strain", "r²SCAN+rVV10": 1.01}, {"member": "at −1% strain", "r²SCAN+rVV10": 1.01}, {"member": "at the polar bulk's lattice", "r²SCAN+rVV10": 1.02}, {"member": "at +1% strain", "r²SCAN+rVV10": 1.02}, {"member": "at +2% strain", "r²SCAN+rVV10": 1.01}]}, {"quantity": "the top electrode's electron barrier with the polarisation pointing away from it, less that with it pointing towards it, in eV", "methods_and_checks": ["Each is a shorted, periodic stack at 0 K, relaxed in r²SCAN+rVV10 in VASP from one domain, with interfaces that the learned potential PET-MAD proposed. The other methods are single points on that structure. The electrodes are strained onto the film, by amounts and in cells that can differ between members. An alloy is one ordered arrangement. A stack with an electrode of pure Fe, Co or Ni has collinear spin, and any other has no spin, even if it's magnetic. A barrier is the distance from the Fermi level to the film's band edge, extrapolated to its outermost cations along the straight line of the electrostatic potential at its middle's atoms, whose slope is the field. In a polar (001) fluorite that line is fitted with a tail from each face, which falls to 31% a plane, so its field is the one that the middle would have without the faces' distortions. A cubic electrode on a perovskite starts from one registry in both polarities, and otherwise each polarity has its own lowest interfaces. A change in their bonding can outweigh the imperfect screening, and reverse the sign. The barriers' changes on switching also miss our mark. Eight are a mean of 0.7 eV (130%) from measured ones, which is worse than guessing no change. SrRuO₃'s screening length on BaTiO₃ is 2.1 and 3.4 times two measured ones. An electrode twice as thick moved two stacks' changes by 0.05 eV (14 and 10%). Faces of nearly the same energy can have very different barriers, and the search can miss a lower one. Between HfO₂, Hf₀.₅Zr₀.₅O₂ and ZrO₂ on one electrode, beyond the usual shift between those films, 30% of the barriers differed by over 0.25 eV (14% of their mean), and the worst by 2.5 eV, which can reverse the change on switching. So such a difference may come from the face that was found, and not from the film or electrode."], "members": [{"member": "at −2% strain", "r²SCAN+rVV10": -0.41, "PBEsol": -0.39, "LDA": -0.36, "RPBE": -0.38, "TASK": -0.42}, {"member": "at −1% strain", "r²SCAN+rVV10": -0.36, "PBEsol": -0.34, "LDA": -0.32, "RPBE": -0.34, "TASK": -0.37}, {"member": "at the polar bulk's lattice", "r²SCAN+rVV10": -0.35, "PBEsol": -0.33, "LDA": -0.31, "RPBE": -0.33, "TASK": -0.37}, {"member": "at +1% strain", "r²SCAN+rVV10": -0.2, "PBEsol": -0.19, "LDA": -0.17, "RPBE": -0.19, "TASK": -0.22}, {"member": "at +2% strain", "r²SCAN+rVV10": -0.1, "PBEsol": -0.1, "LDA": -0.08, "RPBE": -0.1, "TASK": -0.11}], "agreement": {"margin": 0.05, "all methods": {"on_each_member's_sign": {"agree": 5, "disagree": 0}, "on_each_pair's_order": {"agree": 7, "disagree": 0, "too_close_to_tell": 3}}, "PBEsol against r²SCAN+rVV10": {"on_each_member's_sign": {"agree": 5, "disagree": 0}, "on_each_pair's_order": {"agree": 8, "disagree": 0, "too_close_to_tell": 2}, "mean_difference": 0.014, "mean_absolute_difference_as_percent_of_the_mean_size": 4.9, "mean_absolute_difference_in_changes_between_members_as_percent_of_their_mean_size": 6.4}, "LDA against r²SCAN+rVV10": {"on_each_member's_sign": {"agree": 5, "disagree": 0}, "on_each_pair's_order": {"agree": 7, "disagree": 0, "too_close_to_tell": 3}, "mean_difference": 0.036, "mean_absolute_difference_as_percent_of_the_mean_size": 12.7, "mean_absolute_difference_in_changes_between_members_as_percent_of_their_mean_size": 9.0}, "RPBE against r²SCAN+rVV10": {"on_each_member's_sign": {"agree": 5, "disagree": 0}, "on_each_pair's_order": {"agree": 7, "disagree": 0, "too_close_to_tell": 3}, "mean_difference": 0.016, "mean_absolute_difference_as_percent_of_the_mean_size": 5.6, "mean_absolute_difference_in_changes_between_members_as_percent_of_their_mean_size": 9.0}, "TASK against r²SCAN+rVV10": {"on_each_member's_sign": {"agree": 5, "disagree": 0}, "on_each_pair's_order": {"agree": 7, "disagree": 0, "too_close_to_tell": 3}, "mean_difference": -0.014, "mean_absolute_difference_as_percent_of_the_mean_size": 4.9, "mean_absolute_difference_in_changes_between_members_as_percent_of_their_mean_size": 3.8}}}, {"quantity": "the top electrode's effective screening length, in Å", "methods_and_checks": ["Each is a shorted, periodic stack at 0 K, relaxed in r²SCAN+rVV10 in VASP from one domain, with interfaces that the learned potential PET-MAD proposed. The other methods are single points on that structure. The electrodes are strained onto the film, by amounts and in cells that can differ between members. An alloy is one ordered arrangement. A stack with an electrode of pure Fe, Co or Ni has collinear spin, and any other has no spin, even if it's magnetic. A barrier is the distance from the Fermi level to the film's band edge, extrapolated to its outermost cations along the straight line of the electrostatic potential at its middle's atoms, whose slope is the field. In a polar (001) fluorite that line is fitted with a tail from each face, which falls to 31% a plane, so its field is the one that the middle would have without the faces' distortions. The effective screening length is ε₀ times the barrier's change on switching, over the displacement field's. A cubic electrode on a perovskite starts from one registry in both polarities, and otherwise each polarity has its own lowest interfaces. A change in their bonding can outweigh the imperfect screening, and reverse the sign. The barriers' changes on switching also miss our mark. Eight are a mean of 0.7 eV (130%) from measured ones, which is worse than guessing no change. SrRuO₃'s screening length on BaTiO₃ is 2.1 and 3.4 times two measured ones. An electrode twice as thick moved two stacks' changes by 0.05 eV (14 and 10%). Faces of nearly the same energy can have very different barriers, and the search can miss a lower one. Between HfO₂, Hf₀.₅Zr₀.₅O₂ and ZrO₂ on one electrode, beyond the usual shift between those films, 30% of the barriers differed by over 0.25 eV (14% of their mean), and the worst by 2.5 eV, which can reverse the change on switching. So such a difference may come from the face that was found, and not from the film or electrode."], "members": [{"member": "at −2% strain", "r²SCAN+rVV10": -0.015}, {"member": "at −1% strain", "r²SCAN+rVV10": -0.014}, {"member": "at the polar bulk's lattice", "r²SCAN+rVV10": -0.014}, {"member": "at +1% strain", "r²SCAN+rVV10": -0.009}, {"member": "at +2% strain", "r²SCAN+rVV10": -0.005}]}, {"quantity": "the field along the polarisation, in MV/cm", "methods_and_checks": ["Each is a shorted, periodic stack at 0 K, relaxed in r²SCAN+rVV10 in VASP from one domain, with interfaces that the learned potential PET-MAD proposed. The other methods are single points on that structure. The electrodes are strained onto the film, by amounts and in cells that can differ between members. An alloy is one ordered arrangement. A stack with an electrode of pure Fe, Co or Ni has collinear spin, and any other has no spin, even if it's magnetic. A barrier is the distance from the Fermi level to the film's band edge, extrapolated to its outermost cations along the straight line of the electrostatic potential at its middle's atoms, whose slope is the field. In a polar (001) fluorite that line is fitted with a tail from each face, which falls to 31% a plane, so its field is the one that the middle would have without the faces' distortions. A cubic electrode on a perovskite starts from one registry in both polarities, and otherwise each polarity has its own lowest interfaces. A change in their bonding can outweigh the imperfect screening, and reverse the sign. The barriers' changes on switching also miss our mark. Eight are a mean of 0.7 eV (130%) from measured ones, which is worse than guessing no change. SrRuO₃'s screening length on BaTiO₃ is 2.1 and 3.4 times two measured ones. An electrode twice as thick moved two stacks' changes by 0.05 eV (14 and 10%). Faces of nearly the same energy can have very different barriers, and the search can miss a lower one. Between HfO₂, Hf₀.₅Zr₀.₅O₂ and ZrO₂ on one electrode, beyond the usual shift between those films, 30% of the barriers differed by over 0.25 eV (14% of their mean), and the worst by 2.5 eV, which can reverse the change on switching. So such a difference may come from the face that was found, and not from the film or electrode."], "members": [{"member": "at −2% strain", "r²SCAN+rVV10": 2.29, "PBEsol": 2.16, "LDA": 2.03, "RPBE": 2.12, "TASK": 2.36}, {"member": "at −1% strain", "r²SCAN+rVV10": 2.04, "PBEsol": 1.95, "LDA": 1.82, "RPBE": 1.9, "TASK": 2.11}, {"member": "at the polar bulk's lattice", "r²SCAN+rVV10": 2.01, "PBEsol": 1.91, "LDA": 1.77, "RPBE": 1.86, "TASK": 2.12}, {"member": "at +1% strain", "r²SCAN+rVV10": 1.18, "PBEsol": 1.09, "LDA": 0.98, "RPBE": 1.08, "TASK": 1.27}, {"member": "at +2% strain", "r²SCAN+rVV10": 0.6, "PBEsol": 0.58, "LDA": 0.49, "RPBE": 0.57, "TASK": 0.67}], "agreement": {"margin": 0.3, "all methods": {"on_each_member's_sign": {"agree": 5, "disagree": 0}, "on_each_pair's_order": {"agree": 7, "disagree": 0, "too_close_to_tell": 3}}, "PBEsol against r²SCAN+rVV10": {"on_each_member's_sign": {"agree": 5, "disagree": 0}, "on_each_pair's_order": {"agree": 7, "disagree": 0, "too_close_to_tell": 3}, "mean_difference": -0.086, "mean_absolute_difference_as_percent_of_the_mean_size": 5.3, "mean_absolute_difference_in_changes_between_members_as_percent_of_their_mean_size": 5.4}, "LDA against r²SCAN+rVV10": {"on_each_member's_sign": {"agree": 5, "disagree": 0}, "on_each_pair's_order": {"agree": 7, "disagree": 0, "too_close_to_tell": 3}, "mean_difference": -0.206, "mean_absolute_difference_as_percent_of_the_mean_size": 12.7, "mean_absolute_difference_in_changes_between_members_as_percent_of_their_mean_size": 8.0}, "RPBE against r²SCAN+rVV10": {"on_each_member's_sign": {"agree": 5, "disagree": 0}, "on_each_pair's_order": {"agree": 7, "disagree": 0, "too_close_to_tell": 3}, "mean_difference": -0.118, "mean_absolute_difference_as_percent_of_the_mean_size": 7.3, "mean_absolute_difference_in_changes_between_members_as_percent_of_their_mean_size": 7.8}, "TASK against r²SCAN+rVV10": {"on_each_member's_sign": {"agree": 5, "disagree": 0}, "on_each_pair's_order": {"agree": 7, "disagree": 0, "too_close_to_tell": 3}, "mean_difference": 0.082, "mean_absolute_difference_as_percent_of_the_mean_size": 5.0, "mean_absolute_difference_in_changes_between_members_as_percent_of_their_mean_size": 2.4}}}]}